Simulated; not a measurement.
{"material": "amorphous Hf₆₁Zr₂₁La₁₈ oxide", "family": "amorphous high-κ oxides", "design": {"base": "Hf", "second": "Zr", "second_percent": 21, "third": "La", "third_percent": 18, "fourth": null, "fourth_percent": 0, "nitrogen": 0}, "nominal_atomic_percent": {"Hf": 20.96, "La": 6.19, "O": 65.64, "Zr": 7.22}, "method": "One cell of this glass, which learned potentials quenched from the melt and DFT then relaxed. One cell's values scatter about the glass's. Springs kept the hot anions from pairing. So fast a quench leaves more disorder than a real glass has, and the composition may really crystallise or unmix. VASP then calculated the cells in r²SCAN+rVV10 at one k-point, without spin. A cell counts as relaxed if no force is over 0.15 eV/Å. A learned potential proposes how the ions follow a strain or a field, and directions in which it slides are pinned. That can leave one cell's modulus a fifth too high. The moduli are Voigt's averages, an upper bound. Neighbours are counted within 1.32 times the cation's usual distance to its three nearest anions, and their means are over the cations. The mean bond length averages each kind of bond's median. The formation energy is from the elements' crystals and molecules, whose runs had their own cutoff and k-meshes, with no correction. The electrons' responses are plain r²SCAN's. The spectrum is of independent electrons on a finer mesh, with the empty bands raised by HSE06's shift. Tauc's line is fitted where α is 30,000 to 200,000 per cm, and no gap is given where it ends well below the cells' lowest transitions. The index is at 633 nm, from ε∞ in a finite field, with that spectrum's dispersion.", "check_against_measurements": {"summary": "Against measurements on dense films and bulk glasses of oxides and oxynitrides, this method's mean error, and its root-mean-square error in a change, were: density 1% low and 5% (45 cases); Young's modulus 18% low and 21% (29 cases); index 1% high and 3% (34 cases); dielectric constant κ 3% low and 37% (76 cases); Tauc gap 13% low and 23% (31 cases, and 1 with no value). Over amorphous materials of all sorts, they were 1% high and 2% for 50 bond lengths, and 1% high and 13% for 53 coordination numbers. No formation energy or thermal conductivity was compared.", "properties": {"density": {"bar": "met", "least_change_taken_as_resolved": "12%"}, "Young's modulus": {"bar": "missed, with an error in a change of 21% (23% among films), against a bar of 11% and 64% for predicting no change", "least_change_taken_as_resolved": "26%"}, "refractive index": {"bar": "missed, with an error in a change of 4.1% among films, against a bar of 3.5% and 19% for predicting no change", "least_change_taken_as_resolved": "7%"}, "dielectric constant κ": {"bar": "missed, with an error in a change of 37% (45% among films), against a bar of 15% and 90% for predicting no change", "least_change_taken_as_resolved": "57%"}, "Tauc gap": {"bar": "missed, with an error in a change of 23%, against a bar of 9% and 39% for predicting no change", "least_change_taken_as_resolved": "26%"}, "mean bond length": {"bar": "missed, with an error in a change of 2.7% among films, against a bar of 2% and 22% for predicting no change", "least_change_taken_as_resolved": "4%"}, "mean coordination number": {"bar": "missed, with an error in a change of 13% (15% among films), against a bar of 10% and 69% for predicting no change", "least_change_taken_as_resolved": "17%"}}}, "atoms_in_the_cell": {"Hf": 21, "La": 6, "O": 67, "Zr": 8}, "density_g_per_cm3": 7.991, "youngs_modulus_gpa": 118.291, "mean_coordination": 6.629, "mean_bond_length_angstrom": 2.188, "formation_energy_ev_per_atom": -3.735, "static_dielectric_constant": 23.863, "refractive_index": 2.107, "tauc_gap_ev": 5.434, "bulk_modulus_gpa": 119.028, "shear_modulus_gpa": 44.325, "electronic_dielectric_constant": 4.308, "hse06_gap_between_levels_at_gamma_ev": 5.257, "failures": [], "structure_from_the_learned_potential": {"cubic_cell_side_angstrom": 11.011, "positions_angstrom": {"Hf": [[4.148, 8.256, 8.438], [2.394, 10.551, 9.895], [3.718, 2.815, 0.128], [8.748, 10.822, 10.802], [9.922, 1.633, 2.266], [9.682, 3.648, 10.587], [10.111, 8.316, 5.998], [6.523, 4.542, 10.229], [2.325, 1.497, 2.577], [10.527, 4.509, 4.226], [10.362, 8.796, 9.23], [7.612, 1.941, 4.633], [4.076, 1.266, 7.799], [3.595, 4.94, 8.027], [4.582, 7.032, 5.418], [1.347, 4.389, 1.548], [4.907, 3.628, 4.816], [7.214, 6.783, 7.512], [3.812, 9.76, 1.72], [0.433, 9.75, 1.399], [4.666, 0.069, 4.629]], "La": [[7.116, 8.869, 3.676], [6.386, 8.067, 10.991], [9.71, 6.783, 1.304], [7.326, 10.291, 7.204], [10.511, 1.292, 7.809], [7.19, 4.832, 2.592]], "O": [[3.243, 4.193, 9.889], [8.565, 5.302, 7.34], [8.739, 8.156, 7.571], [3.568, 6.668, 9.491], [4.836, 8.017, 1.903], [4.016, 9.362, 10.672], [4.123, 1.235, 1.518], [3.582, 1.306, 9.803], [2.907, 2.924, 7.292], [6.094, 1.14, 8.263], [6.036, 2.615, 3.337], [1.144, 3.123, 3.556], [1.86, 8.729, 8.919], [0.716, 0.903, 5.856], [0.975, 8.841, 5.229], [7.968, 1.23, 2.647], [0.244, 3.772, 6.057], [8.336, 1.624, 6.588], [0.129, 10.422, 10.358], [1.629, 0.454, 8.248], [0.373, 8.014, 0.028], [7.919, 3.271, 9.343], [3.222, 8.164, 6.621], [5.622, 5.63, 0.789], [2.321, 6.172, 0.938], [3.401, 4.059, 1.924], [8.809, 9.392, 5.124], [3.8, 10.259, 8.179], [3.445, 2.256, 4.236], [0.529, 0.545, 2.7], [3.088, 10.79, 3.41], [3.177, 6.847, 3.881], [6.844, 10.876, 0.227], [5.278, 5.448, 3.719], [6.73, 0.136, 4.952], [9.57, 10.544, 1.591], [4.942, 9.131, 4.907], [3.845, 4.967, 5.884], [10.338, 3.572, 1.672], [5.57, 10.544, 2.655], [2.164, 10.812, 0.885], [5.814, 2.909, 0.371], [8.264, 4.836, 0.373], [9.042, 5.564, 3.469], [10.689, 6.846, 8.815], [3.247, 0.362, 6.072], [10.646, 8.319, 2.73], [2.11, 8.703, 2.232], [9.414, 2.718, 4.045], [0.254, 5.082, 10.899], [1.649, 5.512, 8.09], [6.947, 6.338, 9.484], [6.147, 8.646, 8.436], [6.647, 7.225, 5.546], [6.921, 3.726, 5.498], [0.659, 5.698, 3.005], [5.251, 2.038, 6.13], [8.984, 10.766, 8.796], [10.676, 6.334, 5.592], [7.595, 7.414, 1.896], [5.518, 4.037, 8.444], [10.518, 3.532, 8.746], [1.753, 2.49, 0.825], [8.79, 8.736, 10.551], [10.904, 9.599, 7.368], [5.017, 6.536, 7.421], [9.44, 1.737, 0.166]], "Zr": [[6.175, 1.226, 1.591], [10.625, 5.196, 7.517], [1.566, 6.583, 9.978], [1.317, 7.596, 3.682], [4.056, 6.111, 2.035], [6.953, 2.841, 7.544], [1.809, 2.456, 5.598], [1.939, 9.901, 6.816]]}}, "structure_relaxed_by_dft": {"cubic_cell_side_angstrom": 10.987, "positions_angstrom": {"Hf": [[4.128, 8.228, 8.39], [2.392, 10.509, 9.871], [3.708, 2.846, 0.11], [8.735, 10.768, 10.759], [9.867, 1.573, 2.25], [9.658, 3.621, 10.573], [10.089, 8.35, 5.939], [6.541, 4.549, 10.254], [2.316, 1.491, 2.574], [10.544, 4.449, 4.187], [10.372, 8.754, 9.189], [7.619, 1.944, 4.615], [4.092, 1.289, 7.837], [3.561, 4.888, 8.013], [4.591, 7.001, 5.375], [1.355, 4.371, 1.51], [4.891, 3.638, 4.781], [7.198, 6.785, 7.478], [3.782, 9.703, 1.698], [0.442, 9.709, 1.401], [4.599, 10.96, 4.572]], "La": [[7.127, 8.891, 3.622], [6.371, 8.052, 10.952], [9.706, 6.763, 1.271], [7.326, 10.291, 7.196], [10.501, 1.337, 7.755], [7.184, 4.866, 2.645]], "O": [[2.994, 4.236, 9.936], [8.487, 5.234, 7.317], [8.761, 8.13, 7.525], [3.585, 6.621, 9.432], [4.848, 7.997, 1.897], [4.01, 9.3, 10.636], [4.107, 1.265, 1.527], [3.575, 1.305, 9.815], [2.817, 2.91, 7.385], [6.113, 1.134, 8.206], [6.064, 2.642, 3.304], [1.201, 3.117, 3.562], [1.859, 8.692, 8.872], [0.798, 0.895, 5.824], [0.988, 8.85, 5.207], [7.929, 1.117, 2.693], [0.237, 3.743, 6.036], [8.32, 1.676, 6.573], [0.128, 10.379, 10.35], [1.629, 0.447, 8.239], [0.399, 7.985, 0.023], [7.908, 3.291, 9.339], [3.24, 8.165, 6.576], [5.606, 5.626, 0.797], [2.323, 6.167, 0.924], [3.411, 4.06, 1.929], [8.779, 9.486, 5.118], [3.797, 10.238, 8.183], [3.502, 2.2, 4.233], [0.517, 0.531, 2.659], [3.02, 10.731, 3.381], [3.157, 6.823, 3.872], [6.831, 10.825, 0.243], [5.265, 5.494, 3.767], [6.579, 0.235, 5.035], [9.537, 10.477, 1.582], [4.906, 9.027, 4.79], [3.744, 4.908, 5.863], [10.354, 3.511, 1.677], [5.529, 10.524, 2.65], [2.166, 10.774, 0.88], [5.802, 2.909, 0.38], [8.272, 4.816, 0.432], [9.082, 5.536, 3.443], [10.648, 6.788, 8.822], [3.334, 0.391, 6.093], [10.614, 8.293, 2.752], [2.103, 8.644, 2.224], [9.417, 2.688, 4.003], [0.22, 5.07, 10.885], [1.632, 5.524, 8.015], [6.946, 6.325, 9.454], [6.138, 8.604, 8.374], [6.673, 7.259, 5.517], [6.943, 3.734, 5.416], [0.685, 5.658, 2.978], [5.163, 2.376, 6.339], [9.003, 10.763, 8.757], [10.665, 6.352, 5.568], [7.583, 7.403, 1.914], [5.425, 3.999, 8.586], [10.498, 3.532, 8.727], [1.771, 2.466, 0.83], [8.774, 8.693, 10.502], [10.893, 9.579, 7.34], [5.023, 6.467, 7.354], [9.38, 1.712, 0.176]], "Zr": [[6.148, 1.233, 1.587], [10.59, 5.194, 7.481], [1.576, 6.502, 9.944], [1.294, 7.545, 3.701], [4.028, 6.113, 2.04], [6.924, 2.925, 7.502], [1.875, 2.481, 5.612], [1.939, 9.908, 6.796]]}}, "run_times": ["melt and quench on the learned potential PET-MAD-S 1.6 (with VASP's single points, to correct its pressure), 6 runs (96 to 102 atoms): 8,803 to 19,166 s each on 4 vCPUs (AMD EPYC).", "r²SCAN+rVV10 relaxation in VASP, 6 runs (96 to 102 atoms): 482 to 1,611 s each on 16 vCPUs (AMD EPYC, Intel Xeon).", "r²SCAN response to a field in VASP, 4 runs (99 to 102 atoms): 1,453 to 4,541 s each on 16 vCPUs (AMD EPYC, Intel Xeon).", "r²SCAN+rVV10 force constants in VASP, 4 runs (99 to 102 atoms): 675 to 1,550 s each on 16 vCPUs (AMD EPYC, Intel Xeon).", "r²SCAN+rVV10 elastic constants in VASP, 6 runs (96 to 102 atoms): 1,428 to 2,042 s each on 16 vCPUs (AMD EPYC, Intel Xeon).", "HSE06 levels in VASP, 4 runs (99 to 102 atoms): 237 to 501 s each on 16 vCPUs (AMD EPYC, Intel Xeon).", "r²SCAN optical spectrum in VASP, 4 runs (99 to 102 atoms): 727 to 1,481 s each on 16 vCPUs (AMD EPYC)."]}